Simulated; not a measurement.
{"formula": "TlCrWO6", "space_group": "P312", "property": "orbital make-up of the electronic states", "method": {"name": "r²SCAN+U (U = 1 eV on Cr and 3 eV on W), with Löwdin's projections of the states", "program": "our DFT code", "known_error": "In our tests on eleven compounds of Cr to Ni, VASP's U, which acts on other orbitals than our DFT code's, gave the d states 1 to 9 points more of the valence edge, in one made the lowest empty state another band's, and moved the d states' centre up by up to 0.4 eV and the anion's p down by up to 0.6 in the five where those were compared, while another choice of orbitals often changes a share by 10 to 60% of itself."}, "notes": ["Our DFT code projects the states on free atoms' orbitals, made orthogonal by Löwdin's method, and our own script averages over energy, so counts and shares are approximate.", "A shell's centre is the mean energy of the middle 80% of its filled states, over all its element's atoms, and its marks are the means around their 10% and 90% points. Its count includes its share of the bonds, so a formally empty shell has one too.", "What a shell has below the lowest energy that is counted, as in the 2s bands of N, O and F, is left out, so its count can be short.", "Energies are from the valence-band top, and states are counted down to −12 eV, or −17 for Tl 6s. A shell may have gaps between its marks, so its centre is a mean and needn't be a level. Weight in a distant band can pull a mark far out, and the centre too.", "The U lowers the filled states of the shell that it acts on and raises the empty ones, so these figures depend on its size.", "The shares of the highest filled and the lowest empty state are means over any states that are degenerate with them. Those within 0.3 eV can differ, since a flatter band nearby can outweigh that state.", "The rest of the states lies in shells that aren't named, such as most elements' outer s, or in no orbital, as between the atoms. Most metals' empty p shells aren't projected on, so their neighbours' counts and shares take in part of that weight.", "These states are calculated without spin–orbit coupling, which would split Tl 6p and W 5d.", "The remaining notes are on the crystal's structure and ground state.", "In our tests on oxides, the gap in r²SCAN with a U missed measured ones by 0.5 eV on average, and was about as often too wide as too narrow.", "r²SCAN+U can choose the wrong magnetic order, or give one to a crystal that really has none."], "structure": {"cell": {"a": 5.12, "c": 4.734}, "sites": [["Tl", "1a", 0, 0, 0], ["Cr", "1d", "1/3", "2/3", 0.5], ["W", "1f", "2/3", "1/3", 0.5], ["O", "6l", 0.3668, 0.0088, 0.7228]], "relaxed_in": "r²SCAN+U (U = 1 eV on Cr and 3 eV on W)", "starting_structure": "a calculated one from the Alexandria database"}, "values": {"filled_shells": {"Tl 6s": {"electrons_per_atom": 0.7, "centre_eV": -6.34, "lower_mark_eV": -7.5, "upper_mark_eV": -3.1}, "Tl 6p": {"electrons_per_atom": 0.6, "centre_eV": -4.55, "lower_mark_eV": -6.1, "upper_mark_eV": -2.0}, "Cr 3d": {"electrons_per_atom": 4.1, "centre_eV": -2.14, "lower_mark_eV": -5.3, "upper_mark_eV": -0.1}, "W 5d": {"electrons_per_atom": 2.9, "centre_eV": -5.16, "lower_mark_eV": -6.6, "upper_mark_eV": -2.9}, "O 2p": {"electrons_per_atom": 4.9, "centre_eV": -3.42, "lower_mark_eV": -6.1, "upper_mark_eV": -1.4}}, "shares_within_0.3_eV_of_the_valence_band_top_percent": {"Cr 3d": 55, "O 2p": 39, "W 5d": 1, "Tl 6s": 1, "Tl 6p": 1, "the rest": 3}, "shares_within_0.3_eV_of_the_conduction_band_bottom_percent": {"Tl 6s": 34, "W 5d": 33, "O 2p": 19, "Cr 3d": 7, "Tl 6p": 2, "the rest": 6}, "shares_of_the_highest_filled_state_percent": {"Cr 3d": 50, "O 2p": 47, "the rest": 3}, "shares_of_the_lowest_empty_state_percent": {"W 5d": 35, "Tl 6s": 34, "O 2p": 17, "Cr 3d": 6, "Tl 6p": 2, "the rest": 5}}, "ground_state": {"method": "r²SCAN+U", "program": "our DFT code", "energy_above_hull_meV_per_atom": 31, "magnetic_order": "antiferromagnetic"}, "run_times": {"this_property": ["Our DFT code, r²SCAN+U single point with density of states (18 atoms, 108 k-points, 1,014-point k-mesh for the density of states, spin-polarised): 61 s on 16 vCPUs (Intel Xeon)."]}}